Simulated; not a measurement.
{"formula": "Bi2MgO6", "space_group": "P4_2/mnm", "property": "point defect", "of": {"defect": "interstitial Mg"}, "method": {"name": "HSE06 supercell at one k-point, with the atoms held where r²SCAN left them after a search in PBEsol, and corrected for its size", "program": "VASP 6.6.1, with our DFT code for the band gap and the permittivities, and pydefect 0.10.1 for the correction", "known_error": "This sort of defect wasn't checked systematically, but donors' levels deeper than 0.1 eV were 0.3 eV from measured ones on average, and anion vacancies' 0.5 eV."}, "notes": ["A shallow level's depth isn't the hybrid's own, since the model takes its mass and permittivity from the study in r²SCAN.", "The remaining notes are on the crystal's structure and ground state.", "The ground state's two gaps alone don't show whether spin–orbit coupling has inverted the bands."], "caution": "Some of these results are doubtful; see the notes after them.", "structure": {"cell": {"a": 4.843, "c": 9.762}, "sites": [["Bi", "4e", 0, 0, 0.333], ["Mg", "2a", 0, 0, 0], ["O", "4f", 0.3035, 0.3035, 0], ["O", "8j", 0.3075, 0.3075, 0.3344]], "relaxed_in": "r²SCAN", "starting_structure": "a calculated one from the Materials Project"}, "values": {"host_band_gap_eV": 1.04, "stable_charges": [2, 1, 0], "further_charges_may_be_stable": true, "transition_levels": [{"charges": "+2/+1", "above_valence_band_eV": 0.99, "below_conduction_band_eV": 0.05, "kind": "shallow donor"}, {"charges": "+1/0", "above_valence_band_eV": 1.02, "below_conduction_band_eV": 0.01, "kind": "shallow donor"}]}, "ground_state": {"method": "r²SCAN", "program": "our DFT code", "energy_above_hull_meV_per_atom": 14, "magnetic_order": "none"}, "notes_on_the_results": {"notes": ["Charges from +2 to 0 were calculated, in a supercell of 72 atoms whose images lie 9.7 Å apart. There, at one mean-value k-point, away from Γ, VASP relaxed six defect structures with PBEsol, and then, with r²SCAN, the best at each charge that the defect held. A relaxation stops, often at its first step in the second functional, once it is predicted to gain under 4 meV more in the first or 8 meV in the second, and that gain is counted. One that runs out of steps may have up to 50 meV left. The size correction (after Kumagai and Oba) uses a static permittivity of 12.0 to 16.0 by axis, from our DFT code's perturbation theory with r²SCAN. That functional gives this crystal a direct gap of only 0.10 eV, so the permittivity is a rough one, from a coarse k-mesh that avoids the points of high symmetry.", "VASP then ran HSE06 on two of the defect's structures and on the perfect cell, with the atoms held. Those are the states that were stable in r²SCAN or might become so, and the hybrid hasn't tested any other charge. The valence-band top is the perfect cell's highest level, moved by r²SCAN's step from its k-point to the true top, and the gap of 1.0 eV is HSE06's by our DFT code. These values leave out spin–orbit coupling, which widens the ground state's gap by 0.04 eV.", "As the Fermi level rises through the gap, the defect's charge goes from +2 to +1, then 0. (+2/+1) is shallow: no deeper state of its electron was found, and a hydrogen-like model with a calculated band mass of 0.18 free-electron masses binds it by roughly 0.047 eV. (+1/0) is shallow: no deeper state of its electron was found, and a hydrogen-like model with a calculated band mass of 0.18 free-electron masses binds it by roughly 0.012 eV. No negative state was found to be stable in the gap.", "Counting from the valence-band top, the study from r²SCAN's energies, in the same gap, has (+2/+1) shallow, about 0.047 eV from the conduction-band bottom by a hydrogen-like model; (+1/0) shallow, about 0.012 eV from the conduction-band bottom by a hydrogen-like model.", "At a charge of +2, it has 6 O at 1.92 to 2.13 Å.", "In HSE06 some of the charge is in a band at a charge of +1, so that state is left out.", "No run was made at a negative charge, since the search stops where PBEsol shows no level of the defect's own for more electrons, so such a state isn't ruled out.", "These further numbers aren't settled. A state at a charge of +1 isn't counted, since some of the charge is in a band. If it is counted, then by HSE06's own states, at +2 and +1, (+2/+1) lies 0.43 eV inside the conduction band. The energy of so spread an electron depends on the cell. At its one k-point, the perfect crystal's lowest empty level lies 0.84 eV above the conduction-band bottom, and the electron gains up to 0.14 eV by exchange with itself.", "Only its likeliest places were calculated, so a lower one may have been missed. With so narrow a gap in r²SCAN the bands are far from parabolic, so the band mass is rough, and so is a shallow level's depth. Only the nearest neighbours are listed, so longer bonds may be left out.", "In r²SCAN the crystal's bands meet or nearly do, so its step to the valence-band top is rough.", "The remaining notes are on the crystal's structure and ground state.", "In r²SCAN, a gap as narrow as this crystal's is often half the real one, or less."]}, "run_times": {"this_property": ["Our DFT code, HSE06 single point (18 atoms, 64 k-points): 32 s on 16 vCPUs (AMD EPYC).", "Our DFT code, r²SCAN single point with band energies (18 atoms, 72 k-points, bands at 4 k-points): 19 s on 4 vCPUs (Intel Xeon).", "Our DFT code, r²SCAN DFPT permittivity and Born charges with their ground state (18 atoms, 75 k-points): 2.5 min on 16 vCPUs (AMD EPYC).", "Our DFT code, r²SCAN DFPT Γ-point phonons with their ground state (18 atoms, 75 k-points): 15 min on 16 vCPUs (AMD EPYC).", "pydefect, finite-size charge corrections, 7 runs: 2 to 3 s each on 4 vCPUs, summing to 18 s.", "Its runs, timed or not, include those on the perfect crystal, and the semilocal search for the defect's structures."]}}